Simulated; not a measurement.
{"formula": "VPd3", "space_group": "I4/mmm", "property": "barrier to an atom's migration", "of": {"atom": "Pd", "mechanism": "vacancy", "path": "the easiest"}, "method": {"name": "r²SCAN in a supercell, on paths from nudged elastic bands in the learned potential PET-OMat", "program": "The DFT code, with UPET 0.3.1 and ASE 3.30 for the paths", "known_error": "For vacancies in eight pure metals in our tests, plain r²SCAN missed measured barriers by 0.12 eV on average."}, "notes": ["The barrier is the least energy, above the lowest form of one isolated vacancy, at which the hops that were found join into an endless path. The energy to make the vacancy, its binding to other defects, and zero-point motion are left out.", "The supercell has 64 atoms and repeats every 10.9 Å, with the crystal's lattice held. The vacancy is neutral, since the crystal is a metal.", "The potential's own figures and the size corrections come from structures that the learned potential PET-OMat relaxed and DFT didn't. The potential was trained on PBE.", "Each energy has its own size correction, for the strain between the defect and its periodic copies, which the potential finds in a cell of 320 atoms.", "PET-OMat takes no spins as input, and learned mostly from parallel ones.", "An element's sites are numbered in the order in which the structure lists them.", "The search follows a limited number of forms and hops, and can miss a lower path.", "Fixed settings of the search for hops, unless a run says otherwise: BFGS relaxes the defect's forms to 0.015 eV/Å or for 150 steps, whichever comes first. Each hop is first relaxed halfway along, in up to 5 of the roomiest ways past the atoms in between. Only hops that may bear on a barrier, and a few more, get a band, by one of those ways. Another way gets one only if its middle lies below that band's top, so a lower way can be missed. A band starts with 5 to 9 images between its ends, and has springs of 1 eV/Å² and the improved tangent. FIRE moves it to 0.3 eV/Å or for 25 steps, and then, with its top image climbing and looser limits for the others, to 0.04 eV/Å or for 80 steps. A band that passes a resting place is split there. A top image that hasn't settled is then moved on its own, by BFGS. A hop is given up if its ends relax to other places, if over 0.12 eV/Å is left on its top image, or if an atom jumps over 2.2 Å between images. In a larger cell BFGS relaxes each form and saddle to 0.01 eV/Å or for 110 steps, with a saddle kept from moving along its unstable mode, or along its band if none is found. It counts as lost there if its fastest atom's distance to one of its 4 nearest neighbours changes by over 0.3 Å. Any band still running 120 minutes into the search is stopped, and so is any relaxation at 180 minutes.", "Fixed settings of the denser bands in PET-OMat: up to 12 hops that still have no saddle, and may decide the easiest path or the barrier that was asked for, get such bands from two starts, and keep the lower. Those have 7 to 35 images between their ends, whatever number the run has set, and springs of 5 eV/Å². FIRE moves them whole for up to 250 steps, and only then do their top images climb, by BFGS. They are given up 220 minutes into the search, and in this potential the search's other two limits on time are 180 minutes longer than usual.", "Fixed settings of DFT's correction of a hop: it takes up to 10 quasi-Newton steps, which start from the potential's force constants and move no atom over 0.2 Å. They end once the next is predicted to change the energy by under 0.02 eV, or 0.06 after the last that is allowed, and that change is added. A saddle whose first forces reach 0.15 eV/Å (rms) is also tested by a step off it, if any step is left.", "The remaining notes are on the crystal's structure and ground state.", "r²SCAN can give a metal moments that are too large, or that the real one lacks, and can choose the wrong order."], "caution": "Some of these results are doubtful; see the notes after them.", "structure": {"cell": {"a": 3.849, "c": 7.827}, "sites": [["V", "2a", 0, 0, 0], ["Pd", "2b", 0, 0, 0.5], ["Pd", "4d", 0, 0.5, 0.25]], "relaxed_in": "r²SCAN", "starting_structure": "a measured one from the Crystallography Open Database"}, "values": {"barrier_eV": 1.15, "path_crosses_the_crystal": "in all three directions", "hops_calculated_in_DFT": [{"between": "Pd1 and Pd2", "length_Å": 2.74, "direction": "along ⟨201⟩", "saddle_above_the_lowest_form_eV": 1.15}], "neighbours_of_the_moving_atom": {"at_the_limiting_saddle": "2 V at 2.45 Å and 4 Pd at 2.62 to 2.79 Å", "nearest_other_atom_there": "Pd at 3.13 Å", "nearest_V_there_had_they_not_moved": "2.22 Å", "nearest_V_when_it_is_on_its_lattice_site": "4 at 2.74 Å"}, "size_correction_in_the_barrier_eV": 0.06, "by_the_learned_potential_alone": {"barrier_eV": 1.15, "energies_along_the_limiting_hop_without_size_correction_eV": [0.0, 0.24, 0.78, 1.1, 0.9, 0.54, 0.38], "limiting_hop_bows_by_Å": 0.2}}, "ground_state": {"method": "r²SCAN", "program": "dft", "energy_above_hull_meV_per_atom": 0, "magnetic_order": "antiferromagnetic"}, "notes_on_the_results": {"notes": ["As the potential relaxes it, without DFT, the vacancy is lowest at Pd1. It is 0.39 eV higher at Pd2.", "For the vacancy, DFT's energy is that of a structure which the potential relaxed and DFT didn't, since DFT's forces on it were already small. Only hops between Pd's own sites were tried, though in an alloy a path through another element's may be lower.", "The supercell's net moment is 0.3 μB with the vacancy at rest, and 0.1 at the saddle. Each was started from one pattern of spins, and other states of the spins or orbitals, which weren't searched, could shift the barrier.", "On the potential's vacancy and saddle, r²SCAN found forces of 0.05 eV/Å (rms). Relaxing the saddle in r²SCAN moved atoms by up to 0.05 Å. That took 1 step for the saddle.", "Of 5 candidate hops, the potential has a finished band for 2. With no correction for the cell's size, it has the limiting hop's top at 1.10 eV. The lowest hop that this calculation left to the potential is one from Pd2 to Pd2, of 2.72 Å along ⟨110⟩, with its top at 1.44 eV. Those with no finished band include one from Pd1 to Pd1, of 3.85 Å along a, whose roughly relaxed middle lies at 3.37 eV.", "In the supercell the potential has 1.10 eV for the saddle that limits its own easiest path, and on the same structures, with no atom moved, a second potential, MACE-MPA-0, has 1.06 eV."]}, "run_times": {"this_property": ["The learned potential PET-OMat, relaxations and nudged elastic bands for a vacancy's hops, then single points of the smaller cell in MACE-MPA-0 (63 atoms, at least 2 paths, minima and saddles relaxed again with 319 atoms): 90 s on 16 vCPUs (AMD EPYC).", "The learned potential PET-OMat, finite-difference Hessian to precondition DFT's steps, 2 runs (63 atoms): 26 s each on 4 vCPUs (Intel Xeon).", "r²SCAN single point, 3 runs (63 atoms, 75 k-points, spin-polarised): 3.5 to 35 min each on 16 vCPUs (AMD EPYC), summing to 57 min.", "Together these used 16 vCPU-hours."]}}